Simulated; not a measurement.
{"formula": "Ca5V3O12F", "space_group": "P6_3/m", "property": "band gap", "method": {"name": "HSE06, without phonons or spin–orbit coupling, but for the values that name the coupling", "program": "dft"}, "notes": ["HSE06's band edges were sought on its k-mesh, at points where the ground state's bands lie at or near their edges, and where its own levels pointed to a narrower gap. So a place that symmetry doesn't fix is usually taken from those bands, and is only rough.", "Coordinates of k are in the reciprocal axes of the conventional cell."], "structure": {"cell": {"a": 9.74, "c": 6.943}, "sites": [["Ca", "4f", "1/3", "2/3", 0.0018], ["Ca", "6h", 0.2437, 0.006, 0.25], ["V", "6h", 0.4002, 0.3711, 0.25], ["O", "6h", 0.1706, 0.6769, 0.25], ["O", "6h", 0.5281, 0.1329, 0.25], ["O", "12i", 0.0883, 0.3358, 0.5568], ["F", "2a", 0, 0, 0.25]], "relaxed_in": "r²SCAN", "starting_structure": "a calculated one from the Alexandria database"}, "values": {"band_gap_eV": 5.55, "gap_type": "indirect", "valence_top_at": "H", "conduction_bottom_at": "near k = (0, 0, 0.36)", "least_direct_gap_eV": 5.58, "least_direct_gap_at": "H", "band_gap_with_spin_orbit_eV": 5.55}, "ground_state": {"method": "r²SCAN", "program": "dft", "energy_above_hull_meV_per_atom": 0, "band_gap_eV": 4.3, "magnetic_order": "none"}, "notes_on_the_results": {"notes": ["Spin–orbit coupling doesn't change the gap in r²SCAN on this structure, and so is taken not to change HSE06's."], "on_the_method": {"known_error": "In our tests on 35 oxides of early transition metals to which it gave over 4 eV, HSE06's gap was always wider than the measured one, mostly an edge of absorption, by 1.0 eV on average."}}, "run_times": {"this_property": ["HSE06 single point with band energies (42 atoms, 12 k-points, bands at 5 k-points): 60 s on 16 vCPUs (AMD EPYC).", "r²SCAN+SOC single point with band energies (42 atoms, 36 k-points, with a search for the band edges over many further k-points): 37 s on 16 vCPUs (AMD EPYC).", "Together these used 26 vCPU-minutes.", "Of these, the runs added for a study of the band edges with spin–orbit coupling (methods run: r²SCAN+SOC) used 9.9 vCPU-minutes.", "A calculation may also rest on runs that weren't added for it."]}}